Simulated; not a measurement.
{"formula": "Li4Pu3ZrS8", "space_group": "R-3m", "property": "plasma frequency and Fermi velocity", "method": {"name": "r²SCAN", "program": "The DFT code and BoltzTraP2 26.3.1", "known_error": "In our tests on 28 metals, its plasma frequencies missed the measured ones by 13% in the median and were mostly too high, most of all in the magnets Fe and FeSn, at 1.7 and 2.6 times the measured."}, "notes": ["BoltzTraP2 interpolated the bands from 1313 irreducible k-points. The sums over the Fermi surface are at 300 K, without spin–orbit coupling. The plasma frequency is Drude's, unscreened. All electrons are taken to have one mean free path λ, which isn't calculated. Correlations that make electrons heavier are left out.", "In reality an actinide's 5f bands are much changed by spin–orbit coupling and by correlation, which are left out, so these figures are only a rough guide wherever those bands reach the Fermi level.", "These are the figures of the magnetic order that is given, and can change much with that order.", "The remaining notes are on the crystal's structure and ground state.", "A partly filled 5f shell has several states in r²SCAN, and a calculation can end in one that is up to 0.1 eV per atom above the lowest, with another gap and another ranking of the magnetic orders. In our tests, r²SCAN's volumes for metals with moments on plutonium ran from 6% too small to 10% too large.", "The ground state's moments on plutonium are the spins alone, without the orbital moments that spin–orbit coupling brings. The real moments on plutonium, and their order, may be quite different, and in many such metals they vanish.", "DFT can miss strong correlation in the 5f bands of plutonium, so the real states at the Fermi level may be quite different.", "r²SCAN can give a metal moments that are too large, or that the real one lacks, and can choose the wrong order."], "caution": "The crystal's structure or ground state is in some doubt; see the notes after the results.", "structure": {"cell": {"a": 7.872, "c": 18.436}, "sites": [["Li", "3a", 0, 0, 0], ["Li", "9e", 0.5, 0, 0], ["Pu", "9d", 0.5, 0, 0.5], ["Zr", "3b", 0, 0, 0.5], ["S", "6c", 0, 0, 0.253], ["S", "18h", 0.1566, 0.8434, 0.5825]], "relaxed_in": "r²SCAN", "starting_structure": "a calculated one from the Alexandria database"}, "values": {"plasma_frequency_eV": 0.97, "rms_fermi_velocity_1e5_m_per_s": 1.23, "resistivity_times_mean_free_path_1e-16_ohm_m2": 83.5, "lowest_plasma_frequency_eV": 0.62, "highest_plasma_frequency_eV": 1.1, "resistivity_times_mean_free_path_along_best_axis_1e-16_ohm_m2": 63.4, "resistivity_times_mean_free_path_along_worst_axis_1e-16_ohm_m2": 228, "spin_polarisation_of_current_percent": 100}, "ground_state": {"method": "r²SCAN", "program": "dft", "energy_above_hull_meV_per_atom": 45, "magnetic_order": "ferromagnetic", "kind_of_order_is_decided_in_this_method": false}, "notes_on_the_results": {"notes": ["The plasma frequency is 1.10 eV in the ab plane and 0.62 along c, with a root mean square of 0.97.", "The resistivity times λ is 63.4 × 10⁻¹⁶ Ω m² in the ab plane and 228 along c, with a harmonic mean of 83.5.", "The mean plasma frequency is 0.97 eV for the majority spin and 0.01 eV for the minority spin, which add in squares. In these sums the two spins have 0.49 and 0.00 states per eV and atom. With one relaxation time, the current's spin polarisation is 100%, in favour of the majority spin.", "The remaining notes are on the crystal's structure and ground state.", "The magnetic order is undecided, since the runs disagree on how the lowest states rank.", "The magnetic order is in doubt, since the runs that ranked the orders may have filled the orbitals differently.", "Spin–orbit coupling takes the ground state's density of states at the Fermi level from 0.48 to 0.30 per eV per atom."]}, "run_times": {"this_property": ["r²SCAN single point with band energies, 12 runs (16 atoms, 9×9×9 k-mesh, spin-polarised): from 62 s (bands at 32 k-points) to 5.4 min (bands at 244 k-points) on 16 vCPUs, summing to 24 min.", "BoltzTraP2, band interpolation and Boltzmann transport, 5 runs (16 atoms): from 5 s (14 bands, 85 irreducible k-points) to 17 s (14 bands, 1,313 irreducible k-points) on 4 vCPUs (AMD EPYC), summing to 39 s.", "Together these used 6.6 vCPU-hours."]}}